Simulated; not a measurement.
{"formula": "Nd3CuGeS7", "space_group": "P6_3", "property": "electric field gradients and quadrupole couplings", "method": {"name": "r²SCAN", "program": "our DFT code", "known_error": "In our tests on 74 crystals, 83 quadrupole couplings of various elements lay typically 10% from the measured ones, and within 25% four times in five, though small ones can be far off."}, "notes": ["The gradients are for atoms at rest. Vzz is the tensor's principal value of largest size. A coupling is the size of eQVzz/h, for the isotope's tabulated quadrupole moment Q (Stone, IAEA, INDC(NDS)-0833, 2021). A site's number counts its element's sites in the structure's order.", "Any hyperfine field from the 4f moments of Nd is left out.", "The remaining notes are on the crystal's structure and ground state.", "Nd is calculated as trivalent, with its 4f electrons held in the core, so their moment and levels are left out. Its PAW file is pslibrary's, regenerated with an added f projector that was set by agreement with VASP.", "r²SCAN puts Cu's and Ag's filled d levels too high, so such a compound's gap is typically 0.6 to 1.1 eV too narrow, and can close."], "caution": "Some of these results are doubtful; see the notes after them.", "values": {"sites": {"Nd": {"Vzz_1e21_V_per_m2": null}, "Cu": {"Vzz_1e21_V_per_m2": 8.3, "asymmetry": 0.0, "Vzz_axis": "along c", "isotope": "63Cu", "quadrupole_coupling_size_MHz": 44.1, "highest_NQR_line_MHz": 22.1}, "Ge": {"Vzz_1e21_V_per_m2": -2.34, "asymmetry": 0.0, "isotope": "73Ge", "quadrupole_coupling_size_MHz": 11.1, "highest_NQR_line_MHz": 1.85}, "S1": {"Vzz_1e21_V_per_m2": 13.3, "asymmetry": 0.0, "isotope": "33S", "quadrupole_coupling_size_MHz": 22.2, "highest_NQR_line_MHz": 11.1}, "S2": {"Vzz_1e21_V_per_m2": 2.89, "asymmetry": 0.9, "isotope": "33S", "quadrupole_coupling_size_MHz": 4.86, "highest_NQR_line_MHz": 2.74}, "S3": {"Vzz_1e21_V_per_m2": 13.4, "asymmetry": 0.09, "isotope": "33S", "quadrupole_coupling_size_MHz": 22.5, "highest_NQR_line_MHz": 11.3}}}, "structure": {"cell": {"a": 10.191, "c": 5.857}, "sites": [["Nd", "6c", 0.1276, 0.3567, 0], ["Cu", "2a", 0, 0, 0.4686], ["Ge", "2b", "1/3", "2/3", 0.5832], ["S", "2b", "1/3", "2/3", 0.2106], ["S", "6c", 0.0905, 0.2514, 0.4795], ["S", "6c", 0.1051, 0.5838, 0.7354]], "relaxed_in": "r²SCAN", "starting_structure": "a calculated one from the Materials Project"}, "ground_state": {"method": "r²SCAN", "program": "our DFT code", "energy_above_hull_meV_per_atom": 0, "magnetic_order_without_4f_moments": "none"}, "notes_on_the_results": {"notes": ["In 10²¹ V/m², Vzz comes out as −9.09 (asymmetry 0.96) at Nd. That isn't given as a value, since the 4f electrons are frozen as a round shell, which leaves out their own gradient.", "By Löwdin's projections, Cu's d orbitals hold 9.75 electrons, and dxy + dx²−y² − (dxz + dyz)/2 − dz² is −0.10, with z along the axis of Vzz. These counts move charge from anions to cations, so they compare only between sites with like neighbours, and to about 0.03 electron. A positive imbalance makes Vzz more positive, but uneven p orbitals, which aren't counted, often outweigh it.", "Where the asymmetry is near 1, Vzz's sign and axis say little."]}, "run_times": {"this_property": ["Our DFT code, r²SCAN single point with electric field gradients (24 atoms, 112 k-points): 17 s on 16 vCPUs (AMD EPYC).", "Our DFT code, r²SCAN single point (24 atoms, 112 k-points): 29 s on 16 vCPUs (AMD EPYC).", "Together these used 12 vCPU-minutes."]}}